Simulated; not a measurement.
{"formula": "LiBa2OsO6", "space_group": "Fm-3m", "property": "magnetic ground state among collinear orders", "method": {"name": "r²SCAN", "program": "dft", "known_error": "On oxides and halides that come out as metals without a U in our tests, it told rightly whether a magnet has a net moment or is an antiferromagnet in 25 of 44, and gave moments to 32 of 38 that have no magnetic order. Its competing phases and elements may have used one too. Put on one zero, their energies agreed within 0.13 meV per atom in nine of ten, but about one magnetic run in fifty ended in another state."}, "notes": ["The moments are spins alone, and a site's is that within a sphere whose radius is about 0.4 of its atom's shortest bond. That holds only a third to three quarters of a 4d or 5d ion's spin.", "The values with spin–orbit coupling rest on a further run, with no atom moved and the spins started along c. All the others leave it out.", "The polarisation is averaged over about 0.1 eV.", "Without a U, r²SCAN can turn an insulating oxide or halide with moments into a metal.", "The magnetic orders were compared without spin–orbit coupling, which is strong on Os, and can change which is lowest.", "r²SCAN can give a metal moments that are too large, or that the real one lacks, and can choose the wrong order."], "caution": "Some of these results are doubtful; see the notes after them.", "structure": {"cell": {"a": 8.099}, "sites": [["Li", "4a", 0, 0, 0], ["Ba", "8c", 0.25, 0.25, 0.25], ["Os", "4b", 0.5, 0.5, 0.5], ["O", "24e", 0.2669, 0, 0]], "relaxed_in": "r²SCAN", "starting_structure": "a measured one from the Crystallography Open Database"}, "values": {"magnetic_order": "ferromagnetic", "kind_of_order_is_decided_in_this_method": true, "net_moment_μB_per_formula_unit": 1.0, "magnetisation_T": 0.087, "site_moments_μB": {"Os": 0.44, "O": 0.03}, "spin_polarisation_at_fermi_level_percent": 93, "with_spin_orbit": {"sizes_of_spin_moments_μB": {"Os": 0.4}, "net_spin_moment_μB_per_formula_unit": 0.91}, "without_it_on_the_same_k_points": {"sizes_of_spin_moments_μB": {"Os": 0.44}, "net_spin_moment_μB_per_formula_unit": 0.99}, "list_of_orders": [{"order": "parallel spins", "energy_meV_per_magnetic_atom": 0}, {"order": "spins opposed in 1/4 of the Os–Os pairs at 5.73 Å", "energy_meV_per_magnetic_atom": 1.3}, {"order": "spins opposed in half of the Os–Os pairs at 5.73 Å", "energy_meV_per_magnetic_atom": 11.3}, {"order": "spins opposed in 2/3 of the Os–Os pairs at 5.73 Å (0.3 μB on Os)", "energy_meV_per_magnetic_atom": 30}]}, "measured": ["The measured magnetic order is antiferromagnetic, at low temperature (quoted by da Cruz Pinha Barbosa et al., Chemistry of Materials, 2022).", "A real order can be non-collinear, or repeat over a longer distance than any of the few arrangements that are calculated."], "ground_state": {"method": "r²SCAN", "program": "dft", "energy_above_hull_meV_per_atom": 0}, "notes_on_the_results": {"notes": ["By their coarse meshes of k-points, the list's energies can be several meV off.", "This is the lowest state found from nine collinear starts. The list's distances and energies, per Os, are from rougher runs with fewer k-points, on the structure relaxed from parallel spins. With the two compared states relaxed and with the full k-points, the best other state of short period lies 12.0 meV per Os higher. An order that turns over less often, as with two layers up and two down, lies closer to parallel spins, at +7.7 meV per Os with the full k-points, but isn't counted as the best other state. The list leaves out the state without moments, which lies at +44.", "The minority spin has a gap of 1.63 eV, with the Fermi level within 0.05 eV of its upper edge."]}}